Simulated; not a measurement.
{"formula": "GdY2Mg3HgAl2", "space_group": "Amm2", "property": "plasma frequency and Fermi velocity", "method": {"name": "r²SCAN", "program": "The DFT code and BoltzTraP2 26.3.1", "known_error": "In our tests on 28 metals, its plasma frequencies missed the measured ones by 13% in the median and were mostly too high, most of all in the magnets Fe and FeSn, at 1.7 and 2.6 times the measured."}, "notes": ["BoltzTraP2 interpolated the bands from 2640 irreducible k-points. The sums over the Fermi surface are at 300 K, without spin–orbit coupling, averaged over magnetic domains. The plasma frequency is Drude's, unscreened. All electrons are taken to have one mean free path λ, which isn't calculated. Correlations that make electrons heavier are left out.", "These are the figures of the magnetic order that is given, and can change much with that order.", "The remaining notes are on the crystal's structure and ground state.", "r²SCAN can choose the wrong magnetic order in a metal."], "structure": {"cell": {"a": 4.542, "b": 12.851, "c": 7.388}, "sites": [["Gd", "2a", 0, 0, 0], ["Y", "4d", 0, 0.2117, 0.3648], ["Mg", "2b", 0.5, 0, 0.3331], ["Mg", "4e", 0.5, 0.1212, 0.6975], ["Hg", "2a", 0, 0, 0.5739], ["Al", "4e", 0.5, 0.1672, 0.0766]], "relaxed_in": "r²SCAN", "starting_structure": "a calculated one from the Open Quantum Materials Database"}, "values": {"plasma_frequency_eV": 2.02, "rms_fermi_velocity_1e5_m_per_s": 2.81, "resistivity_times_mean_free_path_1e-16_ohm_m2": 39.0, "lowest_plasma_frequency_eV": 1.27, "highest_plasma_frequency_eV": 2.93, "resistivity_times_mean_free_path_along_best_axis_1e-16_ohm_m2": 19.7, "resistivity_times_mean_free_path_along_worst_axis_1e-16_ohm_m2": 88.1}, "ground_state": {"method": "r²SCAN", "program": "dft", "energy_above_hull_meV_per_atom": 0, "magnetic_order": "antiferromagnetic"}, "notes_on_the_results": {"notes": ["The plasma frequency is 2.93 eV along a, 1.42 along b and 1.27 along c, with a root mean square of 2.02. On their own k-mesh, these sums have 0.47 states per eV and atom at the Fermi level.", "The resistivity times λ is 19.7 × 10⁻¹⁶ Ω m² along a, 67.3 along b and 88.1 along c, with a harmonic mean of 39.0."]}, "run_times": {"this_property": ["r²SCAN single point with band energies, 14 runs (18 atoms, 216 k-points, spin-polarised): from 75 s (bands at 54 k-points) to 8.9 min (bands at 320 k-points) on 16 vCPUs (Intel Xeon), summing to 66 min.", "BoltzTraP2, band interpolation and Boltzmann transport, 5 runs (18 atoms, 24 bands): from 5 s (54 irreducible k-points) to 46 s (2,640 irreducible k-points) on 4 vCPUs (AMD EPYC), summing to 74 s.", "Together these used 18 vCPU-hours."]}}